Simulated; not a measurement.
{"material": "P6₃/mmc Nd(0001) on Fm-3m TiN(100)", "family": "joints between two conductors", "design": {"substrate": "TiN", "film": "Nd", "fit": 1}, "method": "One abrupt interface between two stoichiometric slabs in vacuum, at 0 K, with the film strained to the substrate. Indices are on the axes of each space group's standard setting. Each crystal was relaxed beforehand in r²SCAN+rVV10 in VASP. The learned potential PET-MAD ranked its faces and endings, and with D3 chose the arrangement, and but for magnetic metals and some other magnets set the film's thinning and inner displacements and each slab's far face, which DFT holds as they are. r²SCAN+rVV10 in our DFT code (PAW, 480 eV, dipole correction) relaxed up to 6 Å on each side of the interface, and the same atoms of each slab alone, for up to three pairs of endings. The values are those of the pair with the highest work of separation less the cost of its two cuts, which is the potential's less what the bare slabs gain in DFT.", "check_against_measurements": {"summary": "The works were compared with published values for 30 pairs. The 6 pairs of solid elements, whose values rest on estimated surface energies, were 0.27 J/m² off (root mean square), but the 24 of a metal on a carbide, nitride or boride, mostly measured as liquid drops and then raised by 28% (the median by which the solid metals' calculated surface energies exceed their liquids' measured surface tensions), were 1.3 J/m² too high on average, and their differences hardly beat predicting none (1.15 against 1.26 J/m²). The work functions of 41 faces, nearly all of elements, were 0.31 eV off, and 0.11 eV too low on average. Works between other compounds, and the distance, are unchecked. About a fifth of the library was added after this comparison: most of its magnets, ordered alloys and semimetals, every crystal of over 24 atoms, and those with Pr, Nd or a noble gas.", "properties": {"work of separation": {"bar": "missed, with an error in a change of 1.18 J/m², against a bar of 0.45 and 1.44 for predicting no change", "least_change_taken_as_resolved": "1.45 J/m²"}, "contact potential": {"bar": "missed, with an error in a change of 0.41 eV, against a bar of 0.30 and 0.82 for predicting no change", "least_change_taken_as_resolved": "0.45 eV"}}}, "warnings": ["The 4f electrons of Nd are held in the core, as for a trivalent atom, by pslibrary's PAW files with an added f projector that was set by agreement with VASP.", "Nothing tests how far the two crystals would react in time, or whether this interface could be grown. Other faces, endings or oxygen contents can give very different values."], "caution": "Some of these results are doubtful; see the notes after them.", "substrate": {"formula": "TiN", "space_group": "Fm-3m", "lattice_lengths_A": [4.233, 4.233, 4.233], "face": "(100)", "cells_in_the_ending": 1, "outer_planes_before_relaxing": "TiN, TiN at 2.1 Å", "on_the_relaxed_bare_face": "each element's outermost atom lies at a depth of 0.0 Å for N and 0.2 Å for Ti", "bare_work_function_eV": 2.84}, "film": {"formula": "Nd", "space_group": "P6_3/mmc", "lattice_lengths_A": [3.691, 3.691, 11.843], "face": "(0001)", "cells_in_the_ending": 1, "outer_planes_before_relaxing": "Nd, Nd at 3.0 Å", "note": "The lattice lengths are the unstrained crystal's, and the bare levels the strained film's.", "bare_work_function_eV": 3.43}, "fit": "12 cells of Nd(0001) on 15 of TiN(100), with [01-10] along [03-5], in 134.4 Å² and 228 atoms; the film is strained by −0.7% and −4.4% in the plane and +3.6% along its normal", "values": {"work_of_separation_J_per_m2": 2.0, "shortest_distance_across_A": 2.47, "contact_potential_eV": 0.59}, "standard_errors": {}, "definitions": {"work_of_separation_J_per_m2": "The energy to part the interface into two relaxed slabs, with the film still strained.", "shortest_distance_across_A": "The shortest distance between an atom of the substrate and one of the film.", "contact_potential_eV": "The film's work function less the substrate's, on the bare faces that join."}, "search": ["the learned potential PET-MAD, with D3's dispersion, relaxed 32 placings, and has a work of separation of 1.95 J/m² for this one", "TiN ends, before relaxing and in one cell of its face, in TiN, TiN at 2.1 Å", "Nd ends, before relaxing and in one cell of its face, in Nd, Nd at 3.0 Å", "the potential has no spin, and was given La in place of Nd"], "other_endings": [], "bonding": "shortest distance across 2.47 Å (Nd–N, the film's atom first); contacts within 1.17 times their covalent radii and 0.7 Å of both atoms' shortest: Nd–N 9.7 per nm² at 2.47–3.11 Å, Nd–Ti 10.4 per nm² at 3.06–3.27 Å", "structure": {"cell_A": [[2.993, 11.972, 0.0], [-11.972, -2.993, 0.0], [0.0, 0.0, 35.84]], "symbols": "Ti N Ti N Ti N Ti N Ti N Ti N Ti N Ti N Ti N Ti N Ti N Ti N Ti N Ti N Ti N Ti N Ti N Ti N Ti N Ti N Ti N Ti N Ti N Ti N Ti N Ti N Ti N Ti N Ti N Ti N Ti N Ti N Ti N Ti N Ti N Ti N Ti N Ti N Ti N Ti N Ti N Ti N Ti N Ti N Ti N Ti N Ti N Ti N Ti N Ti N Ti N Ti N Ti N Ti N Ti N Ti N Ti N Ti N Ti N Ti N Ti N Ti N Ti N Ti N Ti N Ti N Ti N Ti N Ti N Ti N Ti N Ti N Ti N Ti N Ti N Ti N Ti N Ti N Ti N Ti N Ti N Ti N Ti N Ti N Ti N Ti N Ti N Ti N Ti N Ti N Nd Nd Nd Nd Nd Nd Nd Nd Nd Nd Nd Nd Nd Nd Nd Nd Nd Nd Nd Nd Nd Nd Nd Nd Nd Nd Nd Nd Nd Nd Nd Nd Nd Nd Nd Nd Nd Nd Nd Nd Nd Nd Nd Nd Nd Nd Nd Nd", "substrate_atoms": 180, "positions_from_the_learned_potential_A": [[-7.48, 1.49, 6.97], [-8.98, -0.0, 6.79], [-8.98, -0.0, 8.97], [-7.48, 1.49, 8.95], [-7.48, 1.5, 11.05], [-8.98, -0.0, 11.08], [-8.98, -0.0, 13.19], [-7.48, 1.5, 13.16], [-7.48, 1.51, 15.29], [-8.98, 0.01, 15.27], [-8.98, 0.04, 17.27], [-7.48, 1.5, 17.42], [-7.48, 4.49, 6.97], [-8.98, 2.99, 6.79], [-8.98, 2.99, 8.97], [-7.48, 4.49, 8.95], [-7.48, 4.49, 11.05], [-8.98, 2.99, 11.08], [-8.98, 3.0, 13.19], [-7.48, 4.49, 13.17], [-7.48, 4.49, 15.31], [-8.98, 3.0, 15.28], [-8.98, 3.01, 17.3], [-7.48, 4.49, 17.48], [-7.48, 7.48, 6.97], [-8.98, 5.99, 6.79], [-8.98, 5.98, 8.97], [-7.48, 7.48, 8.95], [-7.48, 7.48, 11.05], [-8.98, 5.98, 11.08], [-8.98, 5.99, 13.2], [-7.48, 7.48, 13.17], [-7.49, 7.48, 15.3], [-8.98, 5.99, 15.29], [-8.99, 5.97, 17.33], [-7.48, 7.48, 17.44], [-4.49, 1.49, 6.97], [-5.98, -0.0, 6.79], [-5.99, -0.0, 8.97], [-4.49, 1.49, 8.95], [-4.49, 1.5, 11.05], [-5.99, -0.0, 11.08], [-5.99, 0.0, 13.19], [-4.49, 1.49, 13.17], [-4.48, 1.5, 15.31], [-5.99, 0.01, 15.28], [-5.99, 0.02, 17.3], [-4.48, 1.52, 17.45], [-4.49, 4.49, 6.97], [-5.98, 2.99, 6.79], [-5.99, 2.99, 8.97], [-4.49, 4.49, 8.95], [-4.49, 4.49, 11.05], [-5.99, 2.99, 11.08], [-5.98, 3.0, 13.19], [-4.49, 4.49, 13.16], [-4.49, 4.49, 15.27], [-5.98, 2.99, 15.29], [-5.97, 3.0, 17.32], [-4.47, 4.49, 17.46], [-4.49, 7.48, 6.97], [-5.98, 5.99, 6.79], [-5.99, 5.98, 8.97], [-4.49, 7.48, 8.95], [-4.49, 7.48, 11.05], [-5.99, 5.98, 11.08], [-5.99, 5.98, 13.19], [-4.49, 7.48, 13.17], [-4.49, 7.48, 15.3], [-5.99, 5.98, 15.29], [-5.99, 5.97, 17.31], [-4.48, 7.46, 17.46], [-7.48, -1.5, 6.97], [-5.98, 8.98, 6.79], [-5.99, 8.98, 8.97], [-7.48, -1.5, 8.95], [-7.48, -1.5, 11.05], [-5.99, 8.98, 11.08], [-5.99, 8.98, 13.19], [-7.48, -1.5, 13.17], [-7.48, -1.49, 15.28], [-5.98, 8.97, 15.28], [-5.95, 8.95, 17.3], [-7.49, -1.49, 17.5], [-1.5, 1.49, 6.97], [-2.99, -0.0, 6.79], [-3.0, -0.0, 8.97], [-1.5, 1.49, 8.95], [-1.5, 1.5, 11.05], [-2.99, -0.0, 11.08], [-2.99, 0.0, 13.2], [-1.49, 1.49, 13.18], [-1.48, 1.49, 15.32], [-2.99, 0.0, 15.32], [-3.0, -0.01, 17.38], [-1.46, 1.49, 17.45], [-1.5, 4.49, 6.97], [-2.99, 2.99, 6.79], [-3.0, 2.99, 8.97], [-1.5, 4.49, 8.95], [-1.5, 4.49, 11.05], [-2.99, 2.99, 11.08], [-2.99, 2.99, 13.19], [-1.5, 4.49, 13.16], [-1.5, 4.48, 15.29], [-2.98, 2.98, 15.28], [-2.98, 2.98, 17.31], [-1.52, 4.49, 17.42], [-1.5, 7.48, 6.97], [-2.99, 5.99, 6.79], [-3.0, 5.98, 8.97], [-1.5, 7.48, 8.95], [-1.5, 7.48, 11.05], [-2.99, 5.98, 11.08], [-3.0, 5.98, 13.19], [-1.5, 7.48, 13.16], [-1.5, 7.49, 15.28], [-2.99, 5.98, 15.27], [-2.98, 5.98, 17.29], [-1.49, 7.48, 17.41], [-1.5, 10.47, 6.97], [-2.99, 8.98, 6.79], [-3.0, 8.98, 8.97], [-1.5, 10.47, 8.95], [-1.5, 10.47, 11.05], [-2.99, 8.98, 11.08], [-3.0, 8.98, 13.19], [-1.5, 10.48, 13.17], [-1.51, 10.49, 15.3], [-3.0, 8.98, 15.28], [-3.01, 8.96, 17.3], [-1.54, 10.48, 17.43], [-10.48, -1.5, 6.97], [-8.98, 8.98, 6.79], [2.99, 11.97, 8.97], [-10.48, -1.5, 8.95], [-10.48, -1.5, 11.05], [2.99, 11.97, 11.08], [-0.0, 0.0, 13.2], [-10.48, -1.5, 13.17], [-10.47, -1.49, 15.31], [-8.97, 8.98, 15.31], [-8.96, 8.98, 17.36], [-10.43, -1.48, 17.45], [-10.48, 1.49, 6.97], [0.0, 2.99, 6.79], [-0.0, 2.99, 8.97], [-10.48, 1.49, 8.95], [-10.48, 1.5, 11.05], [-0.0, 2.99, 11.08], [-0.0, 2.99, 13.19], [-10.48, 1.5, 13.16], [-10.49, 1.51, 15.29], [0.0, 2.99, 15.31], [0.02, 3.02, 17.36], [-10.49, 1.54, 17.43], [1.5, 7.48, 6.97], [0.0, 5.99, 6.79], [-0.0, 5.98, 8.97], [1.5, 7.48, 8.95], [1.49, 7.48, 11.05], [-0.0, 5.98, 11.08], [-0.0, 5.99, 13.19], [1.5, 7.48, 13.16], [1.49, 7.49, 15.27], [-0.01, 5.99, 15.27], [-0.02, 5.99, 17.28], [1.47, 7.48, 17.46], [1.5, 10.47, 6.97], [0.0, 8.98, 6.79], [-0.0, 8.98, 8.97], [1.5, 10.47, 8.95], [1.49, 10.47, 11.05], [-0.0, 8.98, 11.08], [-0.0, 8.98, 13.19], [1.5, 10.48, 13.18], [1.49, 10.48, 15.32], [-0.01, 8.99, 15.28], [-0.03, 8.99, 17.29], [1.48, 10.44, 17.47], [-4.21, 5.0, 29.05], [-5.72, 6.54, 26.1], [-5.87, 4.26, 22.74], [-7.57, 7.6, 20.07], [-10.2, 3.51, 29.05], [0.26, 8.04, 26.1], [-0.08, 5.44, 23.38], [-1.16, 7.51, 20.03], [-6.7, 2.51, 29.05], [-8.22, 4.05, 26.1], [-8.46, 1.57, 22.97], [-7.45, 4.43, 20.06], [-3.21, 1.51, 29.05], [-4.73, 3.05, 26.1], [-5.46, 0.32, 23.41], [-4.43, 1.7, 20.09], [-0.72, 4.01, 29.05], [-2.23, 5.55, 26.1], [-2.75, 2.84, 23.44], [-2.03, 4.46, 20.08], [-9.2, 0.01, 29.05], [-10.71, 1.56, 26.1], [-11.37, -0.73, 22.9], [-10.57, 1.94, 20.03], [-5.71, -0.98, 29.05], [-7.22, 0.56, 26.1], [-4.67, 9.86, 22.81], [-7.49, 1.28, 20.04], [-11.69, -2.48, 29.05], [-1.23, 2.06, 26.1], [-1.97, -0.44, 22.91], [-1.16, 1.53, 20.09], [-5.21, 8.49, 29.05], [-9.71, -1.94, 26.1], [-7.41, 7.61, 23.04], [-9.6, -1.45, 19.97], [-1.72, 7.5, 29.05], [-3.23, 9.04, 26.1], [-3.75, 6.68, 23.05], [-4.48, 7.16, 20.04], [0.78, 9.99, 29.05], [-3.73, -0.44, 26.1], [-0.99, 8.94, 23.29], [-2.2, 10.48, 20.02], [-7.7, 6.0, 29.05], [-9.22, 7.54, 26.1], [-9.74, 4.81, 22.82], [1.38, 10.08, 20.06]], "relaxed_positions_A": [[-7.48, 1.49, 6.97], [-8.98, -0.0, 6.79], [-8.98, -0.0, 8.97], [-7.48, 1.49, 8.95], [-7.48, 1.5, 11.05], [-8.98, -0.0, 11.08], [-8.98, 0.0, 13.2], [-7.48, 1.5, 13.15], [-7.48, 1.51, 15.27], [-8.98, 0.01, 15.27], [-8.99, 0.04, 17.26], [-7.48, 1.49, 17.42], [-7.48, 4.49, 6.97], [-8.98, 2.99, 6.79], [-8.98, 2.99, 8.97], [-7.48, 4.49, 8.95], [-7.48, 4.49, 11.05], [-8.98, 2.99, 11.08], [-8.98, 2.99, 13.2], [-7.48, 4.49, 13.16], [-7.48, 4.49, 15.28], [-8.98, 3.0, 15.29], [-8.98, 3.01, 17.29], [-7.48, 4.48, 17.47], [-7.48, 7.48, 6.97], [-8.98, 5.99, 6.79], [-8.98, 5.98, 8.97], [-7.48, 7.48, 8.95], [-7.48, 7.48, 11.05], [-8.98, 5.98, 11.08], [-8.98, 5.98, 13.2], [-7.48, 7.48, 13.16], [-7.49, 7.48, 15.28], [-8.98, 5.98, 15.29], [-9.0, 5.95, 17.29], [-7.49, 7.48, 17.44], [-4.49, 1.49, 6.97], [-5.98, -0.0, 6.79], [-5.99, -0.0, 8.97], [-4.49, 1.49, 8.95], [-4.49, 1.5, 11.05], [-5.99, -0.0, 11.08], [-5.99, 0.0, 13.2], [-4.49, 1.49, 13.16], [-4.48, 1.49, 15.28], [-5.99, 0.01, 15.28], [-5.98, 0.02, 17.28], [-4.48, 1.52, 17.45], [-4.49, 4.49, 6.97], [-5.98, 2.99, 6.79], [-5.99, 2.99, 8.97], [-4.49, 4.49, 8.95], [-4.49, 4.49, 11.05], [-5.99, 2.99, 11.08], [-5.98, 2.99, 13.2], [-4.49, 4.49, 13.15], [-4.48, 4.49, 15.25], [-5.98, 2.99, 15.29], [-5.98, 3.0, 17.28], [-4.47, 4.48, 17.52], [-4.49, 7.48, 6.97], [-5.98, 5.99, 6.79], [-5.99, 5.98, 8.97], [-4.49, 7.48, 8.95], [-4.49, 7.48, 11.05], [-5.99, 5.98, 11.08], [-5.99, 5.99, 13.2], [-4.49, 7.48, 13.16], [-4.49, 7.47, 15.27], [-5.99, 5.98, 15.29], [-5.98, 5.96, 17.29], [-4.49, 7.46, 17.47], [-7.48, -1.5, 6.97], [-5.98, 8.98, 6.79], [-5.99, 8.98, 8.97], [-7.48, -1.5, 8.95], [-7.48, -1.5, 11.05], [-5.99, 8.98, 11.08], [-5.99, 8.98, 13.2], [-7.49, -1.5, 13.16], [-7.49, -1.48, 15.26], [-5.99, 8.98, 15.29], [-5.95, 8.97, 17.28], [-7.5, -1.48, 17.54], [-1.5, 1.49, 6.97], [-2.99, -0.0, 6.79], [-3.0, -0.0, 8.97], [-1.5, 1.49, 8.95], [-1.5, 1.5, 11.05], [-2.99, -0.0, 11.08], [-2.99, -0.0, 13.2], [-1.5, 1.49, 13.17], [-1.48, 1.49, 15.3], [-2.99, -0.0, 15.31], [-3.0, -0.01, 17.35], [-1.46, 1.48, 17.47], [-1.5, 4.49, 6.97], [-2.99, 2.99, 6.79], [-3.0, 2.99, 8.97], [-1.5, 4.49, 8.95], [-1.5, 4.49, 11.05], [-2.99, 2.99, 11.08], [-2.99, 2.99, 13.2], [-1.5, 4.48, 13.16], [-1.49, 4.48, 15.27], [-2.99, 2.99, 15.28], [-2.98, 2.98, 17.28], [-1.52, 4.48, 17.44], [-1.5, 7.48, 6.97], [-2.99, 5.99, 6.79], [-3.0, 5.98, 8.97], [-1.5, 7.48, 8.95], [-1.5, 7.48, 11.05], [-2.99, 5.98, 11.08], [-3.0, 5.98, 13.2], [-1.5, 7.48, 13.15], [-1.51, 7.48, 15.26], [-3.0, 5.98, 15.28], [-2.99, 5.99, 17.27], [-1.49, 7.48, 17.42], [-1.5, 10.47, 6.97], [-2.99, 8.98, 6.79], [-3.0, 8.98, 8.97], [-1.5, 10.47, 8.95], [-1.5, 10.47, 11.05], [-2.99, 8.98, 11.08], [-3.0, 8.98, 13.2], [-1.5, 10.48, 13.16], [-1.51, 10.48, 15.28], [-3.0, 8.98, 15.29], [-3.02, 8.97, 17.29], [-1.54, 10.49, 17.45], [-10.48, -1.5, 6.97], [-8.98, 8.98, 6.79], [2.99, 11.97, 8.97], [-10.48, -1.5, 8.95], [-10.48, -1.5, 11.05], [2.99, 11.97, 11.08], [-0.0, -0.0, 13.2], [-10.48, -1.5, 13.17], [-10.48, -1.5, 15.3], [-8.98, 8.97, 15.3], [-8.97, 8.96, 17.32], [-10.44, -1.49, 17.48], [-10.48, 1.49, 6.97], [0.0, 2.99, 6.79], [-0.0, 2.99, 8.97], [-10.48, 1.49, 8.95], [-10.48, 1.5, 11.05], [-0.0, 2.99, 11.08], [0.0, 2.99, 13.2], [-10.48, 1.5, 13.16], [-10.48, 1.5, 15.27], [0.0, 2.99, 15.31], [0.02, 3.01, 17.34], [-10.49, 1.53, 17.46], [1.5, 7.48, 6.97], [0.0, 5.99, 6.79], [-0.0, 5.98, 8.97], [1.5, 7.48, 8.95], [1.49, 7.48, 11.05], [-0.0, 5.98, 11.08], [-0.0, 5.99, 13.19], [1.49, 7.48, 13.15], [1.48, 7.48, 15.25], [-0.01, 5.99, 15.28], [-0.02, 5.98, 17.28], [1.47, 7.48, 17.52], [1.5, 10.47, 6.97], [0.0, 8.98, 6.79], [-0.0, 8.98, 8.97], [1.5, 10.47, 8.95], [1.49, 10.47, 11.05], [-0.0, 8.98, 11.08], [-0.0, 8.98, 13.19], [1.49, 10.48, 13.16], [1.49, 10.48, 15.3], [-0.01, 8.98, 15.27], [-0.05, 8.98, 17.26], [1.47, 10.44, 17.46], [-4.04, 4.54, 29.12], [-5.55, 6.08, 26.17], [-5.96, 4.13, 23.09], [-7.6, 7.65, 19.94], [-10.03, 3.05, 29.12], [0.43, 7.58, 26.17], [-0.15, 5.64, 23.25], [-1.11, 7.48, 19.96], [-6.54, 2.05, 29.12], [-8.05, 3.59, 26.17], [-8.56, 1.66, 23.24], [-7.42, 4.45, 19.94], [-3.04, 1.05, 29.12], [-4.56, 2.59, 26.17], [-5.13, 0.54, 23.26], [-4.39, 1.94, 19.97], [-0.55, 3.54, 29.12], [-2.06, 5.09, 26.17], [-2.58, 3.06, 23.27], [-2.01, 4.47, 19.95], [-9.03, -0.45, 29.12], [-10.54, 1.1, 26.17], [-11.06, -0.8, 23.11], [-10.52, 2.0, 20.0], [-5.54, -1.44, 29.12], [-7.05, 0.1, 26.17], [-4.57, 9.99, 22.98], [-7.44, 1.15, 19.93], [-11.52, -2.94, 29.12], [-1.06, 1.59, 26.17], [-1.67, -0.4, 23.18], [-1.12, 1.34, 19.99], [-5.04, 8.03, 29.12], [-9.54, -2.4, 26.17], [-7.15, 7.59, 23.25], [-9.5, -1.4, 19.92], [-1.55, 7.04, 29.12], [-3.06, 8.58, 26.17], [-3.49, 6.57, 23.27], [-4.49, 7.2, 19.96], [0.95, 9.53, 29.12], [-3.56, -0.9, 26.17], [-1.1, 9.11, 23.26], [-2.13, 10.52, 19.96], [-7.53, 5.54, 29.12], [-9.05, 7.08, 26.17], [-9.61, 5.0, 23.01], [1.32, 9.85, 19.93]], "largest_force_eV_per_A": 0.068}, "notes_on_the_results": {"warnings": ["The joined cell has rearranged, moving an atom of Nd in Nd by 2.7 Å, and another search could end elsewhere."]}, "run_times": ["structure search with the learned potential PET-MAD and D3 (228 atoms): 285 s on 16 vCPUs (Intel Xeon).", "r²SCAN+rVV10 relaxation of a slab in our DFT code, 2 runs (180 to 228 atoms): 273 to 3,822 s each on 16 vCPUs (Intel Xeon).", "r²SCAN+rVV10 single point of a slab in our DFT code (228 atoms): 619 s on 60 vCPUs (Intel Xeon).", "r²SCAN+rVV10 single point of a slab in our DFT code (180 atoms): 385 s on 16 vCPUs (Intel Xeon).", "r²SCAN+rVV10 relaxation of a slab in our DFT code (48 atoms): 795 s on 16 vCPUs (Intel Xeon).", "r²SCAN+rVV10 single point of a slab in our DFT code (48 atoms): 374 s on 16 vCPUs (Intel Xeon)."]}